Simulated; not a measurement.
{"material": "amorphous Ge₂₂As₁₉Se₃₁Te₂₈", "family": "infrared chalcogenide glasses", "design": {"base": "Ge", "second": "Te", "second_percent": 28, "third": "Se", "third_percent": 31, "fourth": "As", "fourth_percent": 19}, "nominal_atomic_percent": {"As": 19.0, "Ge": 22.0, "Se": 31.0, "Te": 28.0}, "method": "A learned potential (a NEP) cooled 6 melts of about 100 atoms (starting temperature 1200 K) at 0.7 K/ps, under 0.3 GPa, and another, PET-MAD, annealed them. r²SCAN+rVV10 then relaxed each glass's atoms and volume at 0 K. The melts were cooled under a load, which was chosen to bring six trial glasses near their measured densities. So fast a quench leaves more disorder than a real glass has, and the composition may really crystallise or unmix. VASP then calculated the cells in r²SCAN+rVV10 at one k-point, without spin. A learned potential proposes how the ions follow a strain or a field, and directions in which it slides are pinned. That can leave one cell's modulus a fifth too high. The moduli are Voigt's averages, an upper bound. Neighbours are counted within 0.4 Å of the sum of their covalent radii but not across four-membered rings, and their means are over the atoms. The mean bond length averages each kind of bond's median. The formation energy is from the elements' crystals and molecules, with no correction. The electrons' responses are plain r²SCAN's. The spectrum is of independent electrons on a finer mesh, with the empty bands raised by HSE06's shift. Tauc's line is fitted where α is 100,000 to 400,000 per cm. The index is at 1550 nm, from that spectrum alone. The index leaves out the defects' absorption, below the Tauc gap or under 0.25 eV in r²SCAN. A nearly gapless cell's index can be a fifth from the others'.", "check_against_measurements": {"summary": "Against measurements on chalcogenide films and glasses, this method's mean error, and its root-mean-square error in a change, were: density 3% low and 4% (32 cases, and 1 with no value); Young's modulus 14% low and 20% (32 cases); index 7% high and 11% (18 cases); dielectric constant κ 4% high and 24% (8 cases, and 2 with no value); Tauc gap 22% low and 29% (27 cases). Over amorphous materials of all sorts, they were 1% high and 2% for 50 bond lengths, and 1% high and 13% for 53 coordination numbers. Between like materials the Tauc gap did no better than predicting no change. There were too few cases to judge dielectric constant κ. No formation energy or thermal conductivity was compared.", "properties": {"density": {"bar": "met", "least_change_taken_as_resolved": "10%"}, "Young's modulus": {"bar": "missed, with an error in a change of 20%, against a bar of 13% and 44% for predicting no change", "least_change_taken_as_resolved": "22%"}, "refractive index": {"bar": "missed, with an error in a change of 11%, against a bar of 3.5% and 22% for predicting no change", "least_change_taken_as_resolved": "13%"}, "mean bond length": {"bar": "missed, with an error in a change of 2.7% among films, against a bar of 2% and 22% for predicting no change", "least_change_taken_as_resolved": "4%"}, "mean coordination number": {"bar": "missed, with an error in a change of 13% (15% among films), against a bar of 10% and 69% for predicting no change", "least_change_taken_as_resolved": "17%"}}, "failed": {"Tauc gap, between like materials": "an error in a change of 29%, against a bar of 9% and 24% for predicting no change"}}, "remarks": ["Tauc's line is fitted to the cells' mean r²SCAN spectrum of independent electrons, raised by that much, where α is 100,000 to 400,000 cm⁻¹."], "density_g_per_cm3": {"mean": 4.821, "standard_error": 0.041, "cells": 6}, "youngs_modulus_gpa": {"mean": 20.646, "standard_error": 0.752, "cells": 6}, "refractive_index": {"mean": 3.24, "standard_error": 0.071, "cells": 4}, "static_dielectric_constant": {"mean": 13.698, "standard_error": 0.717, "cells": 4}, "tauc_gap_ev": {"mean": 1.027, "standard_error": 0.064, "cells": 4}, "mean_coordination": {"mean": 2.64, "standard_error": 0.008, "cells": 6}, "mean_bond_length_angstrom": {"mean": 2.512, "standard_error": 0.002, "cells": 6}, "formation_energy_ev_per_atom": {"mean": -0.037, "standard_error": 0.004, "cells": 6}, "neighbours": {"As": {"As": {"number": 0.737, "median_distance_angstrom": 2.504}, "Ge": {"number": 0.412, "median_distance_angstrom": 2.498}, "Se": {"number": 0.877, "median_distance_angstrom": 2.416}, "Te": {"number": 0.965, "median_distance_angstrom": 2.65}}, "Ge": {"As": {"number": 0.356, "median_distance_angstrom": 2.498}, "Ge": {"number": 0.106, "median_distance_angstrom": 2.501}, "Se": {"number": 2.045, "median_distance_angstrom": 2.39}, "Te": {"number": 1.333, "median_distance_angstrom": 2.618}}, "Se": {"As": {"number": 0.538, "median_distance_angstrom": 2.416}, "Ge": {"number": 1.452, "median_distance_angstrom": 2.39}, "Te": {"number": 0.032, "median_distance_angstrom": 2.557}}, "Te": {"As": {"number": 0.655, "median_distance_angstrom": 2.65}, "Ge": {"number": 1.048, "median_distance_angstrom": 2.618}, "Se": {"number": 0.036, "median_distance_angstrom": 2.557}, "Te": {"number": 0.405, "median_distance_angstrom": 2.784}}}, "spectrum": {"note": "Near and below the gap it includes the defect states that so fast a quench leaves.", "photon_energy_ev": [0.5, 1.0, 1.5, 2.0, 2.5, 3.0, 3.5, 4.0], "epsilon_2": [0.0, 0.523, 2.509, 5.961, 8.387, 9.448, 9.712, 9.943]}, "notes_on_the_results": {"remarks": ["HSE06's highest filled and lowest empty levels at Γ, which may be a defect's, lie 1.43, 1.09, 0.88, 1.00 eV apart in the cells. It puts the six levels on each side of the gap 0.42 eV further apart, on average, than r²SCAN does.", "The cells' own indices are 3.053, 3.275, 3.397, 3.226, and those cells' mean density is 4.779 g/cm³."]}, "run_times": ["melt and quench on a learned NEP in LAMMPS, and an anneal on PET-MAD-S 1.6, 6 runs (96 to 104 atoms): 767 to 1,018 s each on 4 vCPUs (AMD EPYC).", "r²SCAN+rVV10 relaxation in VASP, 6 runs (96 to 104 atoms): 471 to 1,469 s each on 16 vCPUs (AMD EPYC, Intel Xeon).", "r²SCAN response to a field in VASP, 4 runs (96 to 104 atoms): 1,263 to 3,302 s each on 16 vCPUs (AMD EPYC, Intel Xeon).", "r²SCAN+rVV10 force constants in VASP, 4 runs (96 to 104 atoms): 574 to 820 s each on 16 vCPUs (AMD EPYC, Intel Xeon).", "r²SCAN+rVV10 elastic constants in VASP, 6 runs (96 to 104 atoms): 778 to 2,311 s each on 16 vCPUs (AMD EPYC, Intel Xeon).", "HSE06 levels in VASP, 4 runs (96 to 104 atoms): 225 to 316 s each on 16 vCPUs (AMD EPYC, Intel Xeon).", "r²SCAN optical spectrum in VASP, 4 runs (96 to 104 atoms): 353 to 830 s each on 16 vCPUs (AMD EPYC)."]}